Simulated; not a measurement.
{"formula": "Hf2Ti4In3N3", "space_group": "C2/c", "property": "plasma frequency and Fermi velocity", "method": {"name": "r²SCAN", "program": "The DFT code and BoltzTraP2 26.3.1", "known_error": "In our tests on 28 metals, its plasma frequencies missed the measured ones by 13% in the median and were mostly too high, most of all in the magnets Fe and FeSn, at 1.7 and 2.6 times the measured."}, "notes": ["BoltzTraP2 interpolated the bands from 3282 irreducible k-points. The sums over the Fermi surface are at 300 K, without spin–orbit coupling. The plasma frequency is Drude's, unscreened. All electrons are taken to have one mean free path λ, which isn't calculated. Correlations that make electrons heavier are left out."], "structure": {"cell": {"a": 9.383, "b": 5.419, "c": 14.611, "beta": 102.37}, "sites": [["Hf", "8f", 0.0538, 0.0832, 0.9125], ["Ti", "8f", 0.1096, 0.4165, 0.0784], ["Ti", "8f", 0.2239, 0.4169, 0.4216], ["In", "4e", 0, 0.5623, 0.25], ["In", "8f", 0.1774, 0.094, 0.2503], ["N", "4c", 0.25, 0.25, 0], ["N", "8f", 0.0842, 0.2523, 0.5]], "relaxed_in": "r²SCAN", "starting_structure": "a calculated one from the Open Quantum Materials Database"}, "values": {"plasma_frequency_eV": 2.71, "rms_fermi_velocity_1e5_m_per_s": 2.97, "resistivity_times_mean_free_path_1e-16_ohm_m2": 21.3, "lowest_plasma_frequency_eV": 2.64, "highest_plasma_frequency_eV": 2.76, "resistivity_times_mean_free_path_along_best_axis_1e-16_ohm_m2": 19.5, "resistivity_times_mean_free_path_along_worst_axis_1e-16_ohm_m2": 22.7}, "ground_state": {"method": "r²SCAN", "program": "dft", "energy_above_hull_meV_per_atom": 10, "magnetic_order": "none"}, "notes_on_the_results": {"notes": ["The plasma frequency is 2.76 eV along b, 2.74 at 22° from a and 2.64 at 2° from [101], with a root mean square of 2.71. On their own k-mesh, these sums have 0.48 states per eV and atom at the Fermi level.", "The resistivity times λ is 19.5 × 10⁻¹⁶ Ω m² at 4° from c, 22.1 along b and 22.7 at 4° from the normal to the bc plane, with a harmonic mean of 21.3."]}, "run_times": {"this_property": ["r²SCAN single point with band energies, 11 runs (24 atoms, 144 k-points): from 35 s (bands at 164 k-points) to 5.0 min (bands at 1,214 k-points) on 16 vCPUs, summing to 32 min.", "BoltzTraP2, band interpolation and Boltzmann transport, 4 runs (24 atoms, 11 bands): from 3 s (61 irreducible k-points) to 9 s (1,214 irreducible k-points) on 4 vCPUs (AMD EPYC), summing to 19 s.", "BoltzTraP2, band interpolation and Boltzmann transport (24 atoms, 11 bands, 3,282 irreducible k-points): 28 s on 32 vCPUs (AMD EPYC).", "Together these used 8.8 vCPU-hours."]}}